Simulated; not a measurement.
{"formula": "Rb2YbNb2O7", "space_group": "I4/mmm", "property": "magnetic ground state among collinear orders", "method": {"name": "r²SCAN", "program": "dft", "known_error": "On compounds of Ce, Yb and the actinides in our tests, it told rightly whether a magnet has a net moment or is an antiferromagnet in 29 of 41, and gave moments to 30 of 43 that have no magnetic order. Its competing phases and elements may have used any of our builds. Put on one zero, their energies agreed within 0.13 meV per atom in nine of ten, but about one magnetic run in fifty ended in another state."}, "notes": ["The moments are spins alone, and a site's is that within a sphere whose radius is about 0.4 of its atom's shortest bond.", "The values with spin–orbit coupling rest on a further run, with no atom moved and the spins started along c. All the others leave it out.", "r²SCAN binds trivalent Yb too weakly, by about 0.6 eV for each Yb atom beyond its usual error, and divalent YbCl₂ by 0.4, in our tests against measurement. It also puts Yb's filled 4f levels too high, which narrows the gap of a compound of divalent Yb or closes it.", "Without a U, r²SCAN can turn an insulating oxide or halide with moments into a metal.", "r²SCAN can give a metal moments that are too large, or that the real one lacks, and can choose the wrong order."], "caution": "Some of these results are doubtful; see the notes after them.", "values": {"magnetic_order": "ferromagnetic", "kind_of_order_is_decided_in_this_method": false, "net_moment_μB_per_formula_unit": 0.27, "magnetisation_T": 0.018, "site_moments_μB": {"Yb": 0.27}, "spin_polarisation_at_fermi_level_percent": -88, "with_spin_orbit": {"sizes_of_spin_moments_μB": {"Yb": 0.18}, "net_spin_moment_μB_per_formula_unit": 0.15}, "without_it_on_the_same_k_points": {"sizes_of_spin_moments_μB": {"Yb": 0.28}, "net_spin_moment_μB_per_formula_unit": 0.28}, "list_of_orders": [{"order": "parallel spins", "energy_meV_per_magnetic_atom": 0}, {"order": "spins opposed in all of the Yb–Yb pairs at 3.99 Å, none at 5.65 Å and half at 11.52 Å", "energy_meV_per_magnetic_atom": 0.0}, {"order": "spins opposed in none of the Yb–Yb pairs at 3.99 Å, none at 5.65 Å and all at 11.52 Å", "energy_meV_per_magnetic_atom": 0.3}, {"order": "spins opposed in half of the Yb–Yb pairs at 3.99 Å, all at 5.65 Å and half at 11.52 Å", "energy_meV_per_magnetic_atom": 0.4}]}, "structure": {"cell": {"a": 3.992, "c": 22.347}, "sites": [["Rb", "4e", 0, 0, 0.1917], ["Yb", "2a", 0, 0, 0], ["Nb", "4e", 0, 0, 0.4085], ["O", "2b", 0, 0, 0.5], ["O", "4e", 0, 0, 0.3255], ["O", "8g", 0, 0.5, 0.0802]], "relaxed_in": "r²SCAN", "starting_structure": "a calculated one from the Alexandria database"}, "ground_state": {"method": "r²SCAN", "program": "dft", "energy_above_hull_meV_per_atom": 24}, "notes_on_the_results": {"notes": ["By their coarse meshes of k-points, the list's energies can be several meV off.", "The polarisation is averaged over about 0.1 eV, and is negative since it favours the minority spin.", "Another structure of this formula, one built by analogy with a form of Rb₂LaNb₂O₇, in space group Cmcm, lies 19 meV per atom below the crystal.", "The magnetic order is undecided, since the lowest states are too close to rank with confidence. The values are for one of them. The pairs that O bridges at over 140° are Yb–O–Yb at 5.65 Å (180°).", "This is the lowest state found from 12 collinear starts. The list's distances and energies, per Yb, are from rougher runs with fewer k-points, on the structure relaxed from parallel spins. With the full k-points, and relaxed only where that promised a gain, the best other state lies 0.5 meV per Yb higher. The list leaves out further states, from +12.6 up.", "Spin–orbit coupling takes the ground state's density of states at the Fermi level from 0.46 to 0.63 per eV per atom. So large a change may come from a sharp peak, and is then unreliable."]}}